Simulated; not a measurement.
{"formula": "BeAl2O4", "space_group": "Pnma", "property": "a first look at the mean thermal expansion and, from orthorhombic up, each axis's", "method": {"name": "quasi-harmonic phonons in a learned potential, starting from the crystal as relaxed in r²SCAN", "program": "the learned potential PET-OMAD", "settings": {"potential": "PET-OMAD"}, "run_in": "PET-OMAD", "by_quantity": ["bulk modulus: PET-OMAD, Reuss's bound at 300 K, on a structure that the potential relaxed and DFT didn't", "Grüneisen parameter: PET-OMAD, quasi-harmonic to first order, on a structure that the potential relaxed and DFT didn't, at 300 K", "heat capacity: PET-OMAD, quasi-harmonic to first order, at constant pressure, on a structure that the potential relaxed and DFT didn't, at 300 K", "linear thermal expansion: PET-OMAD, quasi-harmonic to first order, on a structure that the potential relaxed and DFT didn't, at 300 K; a mean over directions", "mean linear thermal expansion: PET-OMAD, quasi-harmonic to first order, on a structure that the potential relaxed and DFT didn't; a mean over directions"], "in_general": "The potential, not DFT, relaxes the crystal, whose phonons are calculated with it pulled and pushed. Grüneisen's relation gives the expansion, at the volume of 0 K. A potential's phonons can change erratically with strain. Which axis expands most is often wrong. The potential gives the forces and stresses. Our own scripts relax the crystal and take its compliance and force constants by finite differences, phonopy interpolates those, and the scripts sum over the modes.", "caveats": ["In our test PET-OMAD ranked the axes rightly for only 11 of 22 crystals. It leaves out electrons, spins, defects, melting and other changes of phase, and any anharmonicity beyond the modes' shift with strain.", "This first-order formula was chosen here over the full quasi-harmonic one because it matched measured expansions better, and this crystal may have been among those compared."]}, "caution": "Some of these results are doubtful; see the notes after them.", "values": {"mean_linear_thermal_expansion_at_300_K_by_a_learned_potential_in_10⁻⁶/K": 6.1, "mean_linear_thermal_expansion_from_300_to_1000_K_by_a_learned_potential_in_10⁻⁶/K": 8.5, "mean_Grüneisen_parameter_at_300_K_by_a_learned_potential": 1.23, "thermal_pressure_coefficient_at_300_K_by_a_learned_potential_in_MPa/K": 3.82, "Reuss_bulk_modulus_at_300_K_by_a_learned_potential_in_GPa": "207.8 (and 217.3 at 0 K without vibrations)", "heat_capacity_at_constant_pressure_at_300_K_by_a_learned_potential_in_J/(K·mol_of_atoms)": 15.6, "thermal_expansion_along_a_at_300_K_by_a_learned_potential_in_10⁻⁶/K": 5.8, "thermal_expansion_along_b_at_300_K_by_a_learned_potential_in_10⁻⁶/K": 7.9, "thermal_expansion_along_c_at_300_K_by_a_learned_potential_in_10⁻⁶/K": 4.5}, "structure": {"cell": {"a": 9.403, "b": 5.473, "c": 4.422}, "sites": [["Be", "4c", 0.0925, 0.25, 0.4328], ["Al", "4a", 0, 0, 0], ["Al", "4c", 0.2726, 0.25, 0.9949], ["O", "4c", 0.0903, 0.25, 0.7868], ["O", "4c", 0.4333, 0.25, 0.241], ["O", "8d", 0.1632, 0.0157, 0.2568]], "relaxed_in": "r²SCAN", "starting_structure": "a measured one from the Crystallography Open Database"}, "notes_on_the_results": {"notes": ["Thermal expansion, quasi-harmonic to first order, in the learned potential PET-OMAD, which learned PBEsol. The potential itself relaxed the crystal, to 8.20 Å³ per atom, and every value here is for that structure, which DFT didn't relax. The phonons are on a dense mesh, with the crystal pulled and pushed a little. The axes are those of its cell in Pnma, with a = 9.43, b = 5.49 and c = 4.44 Å. The values along them are very unsure: the length of our pulls alone can part two equivalent directions by 10 × 10⁻⁶/K, as it did when hcp Zr was treated as orthorhombic. In our test PET-OMAD ranked the axes rightly for only 11 of 22 crystals. It leaves out electrons, spins, defects, melting and other changes of phase, and any anharmonicity beyond the modes' shift with strain.", "At 300 K the mean linear coefficient is 6.1 × 10⁻⁶/K: 5.8 along a, 7.9 along b and 4.5 along c. The mean coefficient is 0.9 at 100 K, 3.9 at 200 K, 7.4 at 400 K, 8.1 at 500 K, 8.9 at 700 K, 9.4 at 1000 K and 9.6 at 1300 K, and averages 8.5 from 300 to 1000 K. The modes and the stiffness are kept as at 0 K, so a real crystal's coefficient usually rises further when hot.", "At 300 K the coefficient is the mean Grüneisen parameter, 1.23, times the heat capacity, 3.10 J/(K cm³), over three times the bulk modulus, 209.4 GPa by Reuss's bound, all at the volume that zero-point motion gives at 0 K. The first two multiply to the thermal pressure coefficient, by which the pressure rises at fixed volume: 3.82 MPa/K.", "The lowest third of the modes, at 310 cm⁻¹ on average and with 49% of their kinetic energy on Al, have a Grüneisen parameter of 1.14, and add 2.5 × 10⁻⁶/K to the mean coefficient. For the middle third (498 cm⁻¹, 68% on O) those are 1.36 and 2.3, and for the highest (733 cm⁻¹, 58% on O) 1.21 and 1.3.", "If the cell were held, the thermal pressure would grow by 3.63 along a, 4.37 along b and 3.43 along c, in MPa/K. The compliances that turn that into strain, at the volume of 0 K, are S₁₁ = 2.78, S₂₂ = 2.58, S₃₃ = 2.27, S₁₂ = −0.60, S₁₃ = −0.47 and S₂₃ = −0.35 per TPa.", "Zero-point motion changes the static crystal's volume by +1.10%, and warming to 300 K by a further +0.23%. That takes the bulk modulus from the static crystal's 217.3 GPa to 207.8. The heat capacity at 300 K is 15.5 J/(K·mol of atoms) at constant volume, and 15.6 at constant pressure."], "on_the_method": {"caveats": ["The phonons are on a dense mesh, with the crystal pulled and pushed a little. The axes are those of its cell in Pnma, with a = 9.43, b = 5.49 and c = 4.44 Å. The values along them are very unsure: the length of our pulls alone can part two equivalent directions by 10 × 10⁻⁶/K, as it did when hcp Zr was treated as orthorhombic."]}}, "run_times": {"this_calculation": ["The learned potential PET-OMAD, relaxation (28 atoms): 11 s on 4 vCPUs (AMD EPYC).", "The learned potential PET-OMAD, relaxation, and quasi-harmonic phonons in supercells (28-atom unit cell): 8.1 min on 4 vCPUs (AMD EPYC).", "Together these used 33 vCPU-minutes."]}}